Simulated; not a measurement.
{"formula": "InSnVBr6", "space_group": "P312", "property": "Bader charges", "method": {"name": "r²SCAN+U+rVV10 (U = 1 eV on V), with Bader's analysis of the density", "program": "our DFT code", "known_error": "In our tests on over 100 crystals, our DFT code's and VASP's mean charges of an element differed by 0.01 e in the median, and by about 0.3 e at most, in perchlorates, where our DFT code's match a calculation with all the electrons."}, "notes": ["A Bader charge is not an oxidation state: in a salt it's usually smaller, and in an alloy it also counts how the atoms share the space.", "Our own script averages the atoms' charges, and gives any maximum of the density on a bond between two like atoms of a non-metal or metalloid to those atoms.", "The values leave out spin–orbit coupling.", "The remaining notes are on the crystal's structure and ground state.", "In our tests on five chlorides and bromides, the gap in r²SCAN with a U was up to 1.5 eV too narrow.", "r²SCAN+U+rVV10 can choose the wrong magnetic order, or give one to a crystal that really has none."], "structure": {"cell": {"a": 7.031, "c": 6.79}, "sites": [["In", "1a", 0, 0, 0], ["Sn", "1d", "1/3", "2/3", 0.5], ["V", "1f", "2/3", "1/3", 0.5], ["Br", "6l", 0.3747, 0.0225, 0.7258]], "relaxed_in": "r²SCAN+U+rVV10 (U = 1 eV on V)", "starting_structure": "a calculated one from the Alexandria database"}, "values": {"mean_charges_e": {"In": 0.81, "Sn": 1.35, "V": 1.43, "Br": -0.6}, "mean_basin_volumes_Å3": {"In": 29.5, "Sn": 20.0, "V": 11.7, "Br": 37.5}}, "ground_state": {"method": "r²SCAN+U+rVV10", "program": "our DFT code", "energy_above_hull_meV_per_atom": 118, "magnetic_order": "antiferromagnetic"}, "run_times": {"this_property": ["Our DFT code, r²SCAN+U+rVV10 single point with Bader charges (18 atoms, 160 k-points, spin-polarised): 6.2 min on 16 vCPUs (Intel Xeon)."]}}